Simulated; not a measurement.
{"formula": "TlBS3", "space_group": "Cc", "property": "relaxed structure and formation energy", "method": {"name": "r²SCAN", "program": "our DFT code", "known_error": "On compounds other than oxides and halides in our tests, it missed measured formation enthalpies by 0.06 eV per atom and volumes by 1.6% on average. Its competing phases and elements may have used any of our builds. Put on one zero, their energies agreed within 0.13 meV per atom in nine of ten, but about one magnetic run in fifty ended in another state."}, "notes": ["A learned potential took the relaxation's first steps, and DFT finished it. No distortion of lower symmetry was looked for, except any that an order of spins or orbitals brings, so the crystal may be unstable against one.", "The values with spin–orbit coupling rest on a further run, with no atom moved. All the others leave it out. In our tests on six compounds, our DFT code and VASP differed by 0.01 eV per atom on average in the coupling's effect on the formation energy.", "The hull is built from a list of measured and predicted phases of these elements, in the same method. Most of those were relaxed by a learned potential and then loosely by DFT, which in a few left the potential's cell as it was.", "Without spin–orbit coupling, which lowers free atoms of Tl, Pb, Bi and Po, the cohesive energy is too high.", "A label such as S1 counts that element's sites, in the structure's order.", "The gap in r²SCAN is typically 20 to 30% too narrow, by our tests.", "With spin–orbit coupling a gap in r²SCAN is usually too narrow, so it needn't be nearer the real one than the gap without."], "caution": "Some of these results are doubtful; see the notes after them.", "structure": {"cell": {"a": 7.08, "b": 11.839, "c": 5.819, "beta": 115.08}, "sites": [["Tl", "4a", 0, 0.1633, 0], ["B", "4a", 0.0353, 0.4794, 0.5967], ["S", "4a", 0.1989, 0.4478, 0.9462], ["S", "4a", 0.2916, 0.069, 0.5608], ["S", "4a", 0.423, 0.1554, 0.9038]], "relaxed_in": "r²SCAN", "before_relaxation": {"source": "a calculated one from the Alexandria database", "space_group": "Cc", "cell": {"a": 7.223, "b": 12.037, "c": 5.845, "beta": 114.64}, "sites": [["Tl", "4a", 0, 0.1586, 0], ["B", "4a", 0.0269, 0.48, 0.5889], ["S", "4a", 0.1869, 0.4491, 0.9362], ["S", "4a", 0.2886, 0.068, 0.5565], ["S", "4a", 0.4153, 0.1528, 0.8983]]}}, "values": {"formation_energy_eV_per_atom": -0.454, "energy_above_hull_meV_per_atom": 7, "cohesive_energy_eV_per_atom": 3.88, "band_gap_eV": 1.9, "gap_is_direct": false, "least_direct_gap_eV": 2.37, "density_g_per_cm3": 4.68, "volume_Å3_per_atom": 22.09, "magnetic_order": "none", "formation_energy_with_spin_orbit_eV_per_atom": -0.422, "band_gap_with_spin_orbit_eV": 1.79, "least_direct_gap_with_spin_orbit_eV": 2.24, "dimensions_of_bonding": 3, "is_polar": true, "nearest_neighbours_Å": {"B–S": 1.9, "Tl–S": 3.23}, "neighbours": {"Tl": "8 S at 3.23 to 3.71 Å [2 more S at 3.88 to 3.92 Å]", "B": "4 S at 1.90 to 1.96 Å", "S1": "2 B at 1.90 and 1.93 Å (101° apart) and 3 Tl (1 at 3.25, 1 at 3.29 and 1 at 3.71 Å)", "S2": "1 B at 1.96 Å, 1 S at 2.08 Å (B–S–S 99°) and 3 Tl (1 at 3.23, 1 at 3.37 and 1 at 3.58 Å)", "S3": "1 B at 1.92 Å, 1 S at 2.08 Å (B–S–S 93°) and 2 Tl at 3.27 and 3.39 Å"}, "shortest_distances_of_other_pairs_Å": {"Tl–B": 3.81}, "lowest_mixture_of_other_formulas": [{"formula": "Tl2B2S7", "space_group": "C2/c", "share_of_atoms": 0.55, "formation_energy_eV_per_atom": -0.421, "structure_is_by_analogy": true}, {"formula": "Tl2B2S5", "space_group": "Cmcm", "share_of_atoms": 0.45, "formation_energy_eV_per_atom": -0.511, "structure_is_by_analogy": true}], "energy_above_that_mixture_meV_per_atom": 7}, "measured": ["Measured on TlBS3 (P21/c): volume 21.44 Å³/atom (diffraction)."], "notes_on_the_results": {"notes": ["Through its 8 S, Tl shares edges with 4 Tl and 3 B, and corners with 6 Tl and 5 B. Through its 4 S, B shares edges with 3 Tl, and corners with 5 Tl and 2 B (B–S–B 101°).", "The formation energy is relative to hcp Tl, α-rhombohedral B and orthorhombic S₈.", "Another structure of this formula, a measured one (COD 1511322) in space group P2_1/c, lies 1 meV per atom above the crystal, which counts as a tie, and has nearly the same volume.", "The relaxed crystal is itself among the listed phases, one built by analogy with a form of TlBSe₃.", "No moments survive from a start with parallel spins.", "The band gap is indirect, from Γ to a point near k = (0.08, 1, 0.29). The least direct gap lies at a point near k = (0.06, 0.94, 0.29). Here k is in the reciprocal axes of the conventional cell."]}, "run_times": {"relaxation_and_ground_state": ["The learned potential PET-MAD, first guess at the structure, which DFT may not use (10 atoms): 12 s on 4 vCPUs (AMD EPYC).", "Our DFT code, r²SCAN single point, 2 runs (10 atoms): 9 s (36 k-points) and 19 s (48 k-points, spin-polarised) on 4 vCPUs (Intel Xeon).", "Our DFT code, r²SCAN relaxation (10 atoms, 48 k-points, 9 steps): 34 s on 4 vCPUs (Intel Xeon).", "Our DFT code, r²SCAN relaxation (10 atoms, 192 k-points, 2 steps): 6 s on 16 vCPUs (AMD EPYC).", "Our DFT code, r²SCAN single point with band energies (10 atoms, 48 k-points, bands at 98 k-points): 12 s on 16 vCPUs (Intel Xeon).", "Our DFT code, r²SCAN single point with band energies, 2 runs (10 atoms, 48 k-points): 15 s (bands at 16 k-points) and 16 s (bands at 10 k-points) on 4 vCPUs (Intel Xeon).", "Our DFT code, r²SCAN+SOC single point with band energies, 2 runs (10 atoms, 36 k-points): 11 s (bands at 13 k-points) and 13 s (with a search for the band edges over many further k-points) on 16 vCPUs (Intel Xeon).", "Together these used 18 vCPU-minutes."]}}